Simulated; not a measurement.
{"formula": "LiGaTe2", "space_group": "I-42d", "property": "the gap in a hybrid that is tuned to an exact condition in this crystal", "method": {"name": "an optimally tuned hybrid, starting from the crystal as relaxed in r²SCAN+rVV10", "program": "Our DFT code; Quantum ESPRESSO 7.5 and the patched development version 8.0dev_s227 for the tuning; Wannier90 4.0.3", "run_in": "an optimally tuned hybrid with spin–orbit coupling", "in_general": "It is a PBE-based variant of Wing et al.'s hybrid (arXiv:2012.03278). Exact exchange has a share 1/ε∞ at long range. At short range it is tuned until removing an electron from a valence Wannier function costs its level's depth. Elements beyond Ni bring spin–orbit coupling. On 16 simple solids' measured cells, ours missed measured gaps by 0.13 eV on average, 0.4 at worst, allowing for omitted zero-point motion. Quantum ESPRESSO gives the energies, Wannier90 the function, pydefect the images' term and our DFT code the bands. Our own scripts find the share and the function's level and spread, and take spin–orbit coupling and off-mesh edges from a simpler hybrid.", "caveats": ["With r²SCAN's permittivity in place of a hybrid's, this version's gaps lay 0.1 eV under the published method's on average in 16 solids, and 0.3 eV under at most."]}, "notes": ["The crystal as relaxed in r²SCAN+rVV10 was calculated, with no atom moved, in a hybrid based on PBE whose share of exact exchange changes smoothly with the distance between electrons, from one value to another, and is half-way at 1.3 Å. That distance, set by a range parameter of 0.2 per bohr, is held fixed. Quantum ESPRESSO and Wannier90 tuned the share, and our DFT code gave the bands."], "structure": {"cell": {"a": 6.335, "c": 11.754}, "sites": [["Li", "4a", 0, 0, 0], ["Ga", "4b", 0, 0, 0.5], ["Te", "8d", 0.2654, 0.25, 0.125]], "relaxed_in": "r²SCAN+rVV10", "starting_structure": "a calculated one from the Materials Project"}, "values": {"band_gap_by_the_optimally_tuned_hybrid_in_eV": 2.71, "excess_of_the_least_direct_gap_over_the_band_gap_by_the_optimally_tuned_hybrid_in_eV": 0.15, "tuned_share_of_exact_exchange_at_short_range_in_%": 35, "spread_of_the_Wannier_function_that_it's_tuned_on_in_Å²": 2.89}, "notes_on_the_results": {"notes": ["At long range the share is 15.0%, the inverse of the electronic permittivity, which by perturbation theory in r²SCAN is 6.66, the mean of the principal values 6.49, 6.49 and 7.01.", "The share at short range was tuned on a Wannier function of the topmost isolated valence bands (5 per formula unit). Of the functions nearest to Te, which make up 92% of the levels near the valence top, it had the highest mean level in a first trial. Its centre is at Te, and its spread is 2.89 Å².", "In exact theory, taking an electron out of the highest filled level costs just that level's depth. A solid's bands are too spread out to show whether a hybrid obeys this, so it is asked of the function. In a cell of 40 atoms, with 0.30 eV added for the hole's periodic images, taking the electron out cost 0.13 eV more than the depth at a share of 26%, and 0.01 eV more than the depth at a share of 34%. A straight line through those gives the tuned share, 35.0%. An error of a tenth in the images' term would move that by 2.0 points.", "Band gap in the tuned hybrid, with spin–orbit coupling: 2.71 eV, indirect, from Γ to the zone-boundary point k = (0, 0, 1). The least direct gap is 2.85 eV, at Γ. Without the coupling the band gap is 2.96 eV. Here k is in the reciprocal axes of the conventional cell."]}, "run_times": {"this_calculation": ["Our DFT code, r²SCAN DFPT permittivity and Born charges with their ground state (8 atoms, 75 k-points, further k-points of its own for the field's response): 29 s on 4 vCPUs (Intel Xeon 6975P-C).", "pydefect, image-charge correction: 2 s on 4 vCPUs (AMD EPYC).", "Our DFT code, PBE-based global hybrid single point with band energies (8 atoms, 75 k-points, bands at 4 k-points): 71 s on 16 vCPUs (Intel Xeon).", "Our DFT code, range-separated hybrid single point (8 atoms, 75 k-points): 33 s on 16 vCPUs (Intel Xeon).", "Our DFT code, r²SCAN+SOC single point with band energies (8 atoms, 3×3×3 k-mesh, with a search for the band edges over many further k-points): 12 s on 16 vCPUs (Intel Xeon).", "Our DFT code, PBE-based global hybrid+SOC single point with band energies (8 atoms, 75 k-points, bands at 2 k-points): 1.9 min on 32 vCPUs (AMD EPYC)."]}}